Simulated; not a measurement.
{"formula": "NaUVO6", "space_group": "P2_1/c", "property": "band gap", "method": {"name": "HSE06, without phonons or spin–orbit coupling, but for the values that name the coupling", "program": "dft", "known_error": ""}, "notes": ["The change that spin–orbit coupling makes to the gap is from HSE06 made self-consistent with it.", "HSE06's band edges weren't searched for again with the coupling, so its gap with that may really be narrower."], "caution": "The crystal's structure or ground state is in some doubt; see the notes after the results.", "values": {"band_gap_eV": 3.85, "gap_type": "direct", "valence_top_at": "Γ", "conduction_bottom_at": "Γ", "least_direct_gap_eV": 3.85, "band_gap_with_spin_orbit_eV": 3.63, "least_direct_gap_with_spin_orbit_eV": 3.63}, "structure": {"cell": {"a": 6.072, "b": 8.306, "c": 10.412, "beta": 98.09}, "sites": [["Na", "4e", 0.0246, 0.2068, 0.3144], ["U", "4e", 0.4878, 0.0197, 0.1835], ["V", "4e", 0.3679, 0.6492, 0.9581], ["O", "4e", 0.1172, 0.6403, 0.988], ["O", "4e", 0.2025, 0.0829, 0.149], ["O", "4e", 0.2254, 0.0446, 0.7761], ["O", "4e", 0.37, 0.7107, 0.7888], ["O", "4e", 0.4408, 0.0629, 0.3978], ["O", "4e", 0.4582, 0.6531, 0.5083]], "relaxed_in": "r²SCAN", "starting_structure": "a calculated one from the Materials Project"}, "ground_state": {"method": "r²SCAN", "program": "dft", "energy_above_hull_meV_per_atom": 0, "band_gap_eV": 2.35, "band_gap_with_spin_orbit_eV": 2.03, "magnetic_order": "none"}, "notes_on_the_results": {"notes": ["A uranyl group also absorbs light from about 2.5 eV (Skrodzki et al., 2018, Sci. Rep. 8, 11629), by an excitation within the group, which a band gap leaves out.", "The remaining notes are on the crystal's structure and ground state.", "The ground state's band edges weren't searched for again with spin–orbit coupling, so its gap with that may be too wide."]}, "run_times": {"this_property": ["HSE06 single point with band energies (36 atoms, 24 k-points, bands at 5 k-points): 3.5 min on 32 vCPUs (AMD EPYC).", "HSE06 single point (36 atoms, 12 k-points): 2.3 min on 16 vCPUs (AMD EPYC).", "HSE06+SOC single point (36 atoms, 12 k-points): 10 min on 32 vCPUs (AMD EPYC).", "Together these used 8.0 vCPU-hours."]}}